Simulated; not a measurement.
{"formula": "Sc2Pd9Te", "space_group": "P4/mmm", "property": "Bader charges", "method": {"name": "r²SCAN, with Bader's analysis of the density", "program": "our DFT code", "known_error": "In our tests on over 100 crystals, our DFT code's and VASP's mean charges of an element differed by 0.01 e in the median, and by about 0.3 e at most, in perchlorates, where our DFT code's match a calculation with all the electrons."}, "notes": ["Sites are numbered by element in the order of the structure's list, and are given only where an element's atoms differ by 0.05 e or more.", "A Bader charge is not an oxidation state: in a salt it's usually smaller, and in an alloy it also counts how the atoms share the space.", "Our own script averages the atoms' charges, and gives any maximum of the density on a bond between two like atoms of a non-metal or metalloid to those atoms.", "Electrons between the atoms, as in an electride, count as an atom's unless the density has a maximum there.", "The values leave out spin–orbit coupling."], "structure": {"cell": {"a": 3.985, "c": 12.1}, "sites": [["Sc", "2g", 0, 0, 0.3387], ["Pd", "1c", 0.5, 0.5, 0], ["Pd", "2e", 0, 0.5, 0.5], ["Pd", "2h", 0.5, 0.5, 0.3347], ["Pd", "4i", 0, 0.5, 0.1718], ["Te", "1a", 0, 0, 0]], "relaxed_in": "r²SCAN", "starting_structure": "a calculated one from the Alexandria database"}, "values": {"mean_charges_e": {"Sc": 1.67, "Pd": -0.41, "Te": 0.32}, "charges_of_unlike_sites_e": {"Pd1": -0.12, "Pd2": -0.57, "Pd3": -0.53, "Pd4": -0.34}, "mean_basin_volumes_Å3": {"Sc": 9.9, "Pd": 17.0, "Te": 19.0}}, "ground_state": {"method": "r²SCAN", "program": "our DFT code", "energy_above_hull_meV_per_atom": 40, "magnetic_order": "none"}, "run_times": {"this_property": ["Our DFT code, r²SCAN single point with Bader charges (12 atoms, 486 k-points): 22 s on 4 vCPUs (AMD EPYC)."]}}